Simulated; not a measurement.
{"formula": "Rb2PaMoO6", "space_group": "I4/mmm", "property": "relaxed structure and formation energy", "method": {"name": "r²SCAN", "program": "dft", "known_error": "On compounds of Pa to Cm in our tests, with or without rVV10, it missed over 50 measured formation enthalpies by 0.07 to 0.08 eV per atom and 147 volumes by 2.2% on average. Its competing phases and elements may have used any of our builds. Put on one zero, their energies agreed within 0.13 meV per atom in nine of ten, but about one magnetic run in fifty ended in another state."}, "notes": ["The values with spin–orbit coupling rest on a further run, with no atom moved and the spins started along c. All the others leave it out. With Pa to Cm we haven't tested the coupling's effect on the formation energy against measurement, and it can differ much between functionals and between programs.", "The hull is built from a list of measured and predicted phases of these elements, in the same method. Most of those were relaxed by a learned potential and then loosely by DFT, which in a few left the potential's cell as it was.", "In our tests the cohesive energies of 22 transition metals missed by 0.4 eV per atom on average, and a compound carries its elements' errors in proportion.", "In our tests the cohesive energies of Th to Cm missed by up to 1 eV per atom.", "A label such as O1 counts that element's sites, in the structure's order.", "The formation energy is relative to bcc Rb, tetragonal Pa, bcc Mo and O₂ molecules.", "Our list of phases has no other structure of this formula, so none was compared.", "Few compounds of Pa have been made, so a missing competing phase is likelier than usual.", "Protactinium has no stable isotope, so this crystal is radioactive.", "Its gap is called direct or indirect in the zone of the magnetic cell, which is twice as large as the crystal's primitive cell and folds its bands.", "r²SCAN can choose the wrong magnetic order, or give one to a crystal that really has none."], "caution": "Some of these results are doubtful; see the notes after them.", "values": {"formation_energy_eV_per_atom": -2.698, "energy_above_hull_meV_per_atom": 93, "cohesive_energy_eV_per_atom": 5.75, "band_gap_eV": 0.48, "gap_is_direct": true, "least_direct_gap_eV": 0.48, "density_g_per_cm3": 6.66, "volume_Å3_per_atom": 14.8, "magnetic_order": "antiferromagnetic", "kind_of_order_is_decided_in_this_method": true, "net_moment_μB_per_formula_unit": 0.0, "formation_energy_with_spin_orbit_eV_per_atom": -2.708, "band_gap_with_spin_orbit_eV": 0.46, "dimensions_of_bonding": 3, "is_polar": false, "nearest_neighbours_Å": {"Mo–O": 1.88, "Pa–O": 2.13, "Rb–O": 2.97}, "neighbours": {"Rb": "12 O at 2.97 Å [RbO₁₂ cuboctahedron]", "Pa": "6 O (4 at 2.13 and 2 at 2.35 Å) [PaO₆ octahedron, uneven bonds]", "Mo": "6 O (2 at 1.88 and 4 at 2.05 Å) [MoO₆ octahedron]", "O1": "1 Mo at 1.88 Å, 1 Pa at 2.35 Å and 4 Rb at 2.97 Å", "O2": "1 Mo at 2.05 Å, 1 Pa at 2.13 Å and 4 Rb at 2.97 Å"}, "shortest_distances_of_other_pairs_Å": {"Rb–Pa": 3.64, "Rb–Mo": 3.64}, "lowest_mixture_of_other_formulas": [{"formula": "RbPaO3", "space_group": "Pm-3m", "share_of_atoms": 0.5, "formation_energy_eV_per_atom": -3.357, "structure_is_from": "the Materials Project"}, {"formula": "Rb2MoO4", "space_group": "C2/m", "share_of_atoms": 0.35, "formation_energy_eV_per_atom": -2.275, "structure_is_from": "the Materials Project"}, {"formula": "MoO2", "space_group": "P2_1/c", "share_of_atoms": 0.15, "formation_energy_eV_per_atom": -2.11, "structure_is_from": "the Materials Project"}], "energy_above_that_mixture_meV_per_atom": 93}, "structure": {"cell": {"a": 5.917, "c": 8.457}, "sites": [["Rb", "4d", 0, 0.5, 0.25], ["Pa", "2a", 0, 0, 0], ["Mo", "2b", 0, 0, 0.5], ["O", "4e", 0, 0, 0.2778], ["O", "8h", 0.2549, 0.2549, 0]], "relaxed_in": "r²SCAN", "before_relaxation": {"source": "a calculated one from the Alexandria database", "space_group": "I4/mmm", "cell": {"a": 5.994, "c": 8.549}, "sites": [["Rb", "4d", 0, 0.5, 0.25], ["Pa", "2a", 0, 0, 0], ["Mo", "2b", 0, 0, 0.5], ["O", "4e", 0, 0, 0.2759], ["O", "8h", 0.2527, 0.2527, 0]]}}, "notes_on_the_results": {"notes": ["DFT reaches this structure both by itself and after a learned potential has taken the relaxation's first steps. No distortion of lower symmetry was looked for, except any that an order of spins or orbitals brings, so the crystal may be unstable against one.", "Through its 6 O, Pa shares corners with 6 Mo. Through its 6 O, Mo shares corners with 6 Pa. That count leaves out Rb.", "Spin–orbit coupling changes the gap by at most a third, and on average narrows the direct gaps by under a third of the least one, so the bands are taken not to be inverted by it.", "Without a U, the gap in r²SCAN of a compound with moments on an open d shell can be several times too narrow."]}, "run_times": {"relaxation_and_ground_state": ["The learned potential PET-MAD, first guess at the structure, which DFT may not use (10 atoms): 10 s on 4 vCPUs (AMD EPYC).", "r²SCAN single point, 7 runs: from 5 s (10 atoms, 5×5×5 k-mesh, light settings) to 38 s (20 atoms, 64 k-points, spin-polarised, light settings) on 4 vCPUs, summing to 95 s.", "r²SCAN single point (20 atoms, 64 k-points, spin-polarised, light settings): 14 s on 16 vCPUs (Intel Xeon).", "r²SCAN relaxation, 5 runs (spin-polarised): from 7 s (10 atoms, 5×5×5 k-mesh, 2 steps) to 32 s (10 atoms, 600 k-points, 5 steps) on 16 vCPUs (Intel Xeon), summing to 1.8 min.", "r²SCAN relaxation (10 atoms, 75 k-points, spin-polarised, 10 steps): 20 s on 4 vCPUs (Intel Xeon).", "r²SCAN single point with band energies, 2 runs (20 atoms, 150 k-points, spin-polarised): 36 s (bands at 27 k-points) and 64 s (bands at 101 k-points) on 16 vCPUs (Intel Xeon).", "r²SCAN single point with band energies (20 atoms, 36 k-points, bands at 10 k-points, spin-polarised): 17 s on 4 vCPUs (AMD EPYC).", "r²SCAN+SOC single point with band energies, 2 runs (20 atoms, 36 k-points): 31 s (with a search for the band edges over many further k-points) and 58 s (bands at 10 k-points) on 16 vCPUs (Intel Xeon).", "Together these used 92 vCPU-minutes."]}}